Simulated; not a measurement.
{"formula": "Ca2MgSi2O7", "space_group": "P-42_1m", "property": "a first look at the mean thermal expansion and, from orthorhombic up, each axis's", "method": {"name": "quasi-harmonic phonons in a learned potential, starting from the crystal as relaxed in r²SCAN", "program": "the learned potential PET-OMat", "settings": {"potential": "PET-OMat"}, "in_general": "The potential, not DFT, relaxes the crystal, whose phonons are calculated with it pulled and pushed. Grüneisen's relation gives the expansion, at the volume of 0 K. A potential's phonons can change erratically with strain. Which axis expands most is often wrong. The potential gives the forces and stresses. Our own scripts relax the crystal and take its compliance and force constants by finite differences, phonopy interpolates those, and the scripts sum over the modes."}, "caution": "Some of these results are doubtful; see the notes after them.", "structure": {"cell": {"a": 7.821, "c": 4.984}, "sites": [["Ca", "4e", 0.1682, 0.6682, 0.4956], ["Mg", "2a", 0, 0, 0], ["Si", "4e", 0.3591, 0.8591, 0.0689], ["O", "2c", 0, 0.5, 0.8143], ["O", "4e", 0.3582, 0.8582, 0.7477], ["O", "8f", 0.0819, 0.1847, 0.7812]], "relaxed_in": "r²SCAN", "starting_structure": "a calculated one from the Materials Project"}, "values": {"mean_linear_thermal_expansion_at_300_K_by_a_learned_potential_in_10⁻⁶/K": null, "mean_linear_thermal_expansion_from_300_to_1000_K_by_a_learned_potential_in_10⁻⁶/K": null, "mean_Grüneisen_parameter_at_300_K_by_a_learned_potential": null, "thermal_pressure_coefficient_at_300_K_by_a_learned_potential_in_MPa/K": null, "Reuss_bulk_modulus_at_300_K_by_a_learned_potential_in_GPa": null, "heat_capacity_at_constant_pressure_at_300_K_by_a_learned_potential_in_J/(K·mol_of_atoms)": null, "thermal_expansion_along_a_at_300_K_by_a_learned_potential_in_10⁻⁶/K": null, "thermal_expansion_along_b_at_300_K_by_a_learned_potential_in_10⁻⁶/K": null, "thermal_expansion_along_c_at_300_K_by_a_learned_potential_in_10⁻⁶/K": null}, "notes_on_the_results": {"notes": ["Thermal expansion, quasi-harmonic to first order, in the learned potential PET-OMat, which learned PBE: not settled, since on a structure that the potential relaxed and DFT didn't, the crystal's phonons, averaged over its pulls and pushes, have an imaginary mode of 61i cm⁻¹ at q = (0.19, 0.19, 0.21), which has 59% of its kinetic energy on O. It may be unstable, or turn so under a slight strain, but a potential can also invent such a mode. Here q is in the reciprocal axes of the conventional cell."]}, "run_times": {"this_calculation": ["The learned potential PET-OMat, relaxation (24 atoms): 14 s on 4 vCPUs (Intel Xeon).", "The learned potential PET-OMat, relaxation, and quasi-harmonic phonons in supercells (24-atom unit cell): 5.7 min on 4 vCPUs (Intel Xeon).", "Together these used 24 vCPU-minutes."]}}